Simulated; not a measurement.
{"formula": "CaCO3", "space_group": "P-1", "property": "orbital make-up of the electronic states", "method": {"name": "r²SCAN, with Löwdin's projections of the states", "program": "our DFT code", "known_error": "In our tests on 61 crystals, our DFT code and VASP agreed within 0.05 eV on a centre and 1 point on a share nine times in ten, but another choice of orbitals often changes a share by 10 to 60% of itself, and typically moves a centre by 0.1 eV, or by 0.3 for an early metal's d and 0.7 for a metal's p."}, "notes": ["Our DFT code projects the states on free atoms' orbitals, made orthogonal by Löwdin's method, and our own script averages over energy, so counts and shares are approximate.", "A shell's centre is the mean energy of the middle 80% of its filled states, over all its element's atoms, and its marks are the means around their 10% and 90% points. Its count includes its share of the bonds, so a formally empty shell has one too.", "What a shell has below the lowest energy that is counted, as in the 2s bands of N, O and F, is left out, so its count can be short.", "Energies are from the valence-band top, and states are counted down to −12 eV. A shell may have gaps between its marks, so its centre is a mean and needn't be a level. Weight in a distant band can pull a mark far out, and the centre too.", "The shares of the highest filled and the lowest empty state are means over any states that are degenerate with them. Those within 0.3 eV can differ, since a flatter band nearby can outweigh that state.", "The rest of the states lies in shells that aren't named, such as most elements' outer s, or in no orbital, as between the atoms. Most metals' empty p shells aren't projected on, so their neighbours' counts and shares take in part of that weight.", "The empty d shell of Ca is projected on for the shares, and not for the counts.", "The d shell of Ca is wide enough to take in part of the neighbours' states, so its weight in the filled states can be too high.", "The remaining notes are on the crystal's structure and ground state.", "The gap in r²SCAN is typically 20 to 30% too narrow, by our tests."], "values": {"filled_shells": {"C 2p": {"electrons_per_atom": 1.4, "centre_eV": -5.93, "lower_mark_eV": -6.4, "upper_mark_eV": -5.4}, "O 2p": {"electrons_per_atom": 4.9, "centre_eV": -3.07, "lower_mark_eV": -6.9, "upper_mark_eV": -0.6}}, "shares_within_0.3_eV_of_the_valence_band_top_percent": {"O 2p": 97, "Ca 3d": 2, "the rest": 1}, "shares_within_0.3_eV_of_the_conduction_band_bottom_percent": {"C 2p": 42, "Ca 3d": 28, "O 2p": 22, "the rest": 9}, "shares_of_the_highest_filled_state_percent": {"O 2p": 98, "Ca 3d": 1, "the rest": 1}, "shares_of_the_lowest_empty_state_percent": {"C 2p": 40, "Ca 3d": 31, "O 2p": 18, "the rest": 11}}, "structure": {"cell": {"a": 3.838, "b": 5.016, "c": 6.528, "alpha": 95.61, "beta": 106.39, "gamma": 90.37}, "sites": [["Ca", "2i", 0.1021, 0.3148, 0.2566], ["C", "2i", 0.4937, 0.198, 0.7489], ["O", "2i", 0.2033, 0.7334, 0.1098], ["O", "2i", 0.3176, 0.3827, 0.6415], ["O", "2i", 0.3809, 0.9534, 0.7098]], "relaxed_in": "r²SCAN", "starting_structure": "a calculated one from the Materials Project"}, "ground_state": {"method": "r²SCAN", "program": "our DFT code", "energy_above_hull_meV_per_atom": 7, "magnetic_order": "none"}, "notes_on_the_results": {"notes": ["The remaining notes are on the crystal's structure and ground state.", "The crystal lies 7 meV per atom above another structure of this formula, a measured one (COD 9000965) in space group R-3c."]}, "run_times": {"this_property": ["Our DFT code, r²SCAN single point with density of states, 2 runs (10 atoms, 140 k-points, 1,485-point k-mesh for the density of states): 16 to 24 s each on 16 vCPUs (AMD EPYC).", "Of these, the runs added for the analysis of the shells (methods run: r²SCAN) used 6.4 vCPU-minutes.", "Of these, the runs added for the analysis of the band edges (methods run: r²SCAN) used 4.3 vCPU-minutes.", "A calculation may also rest on runs that weren't added for it."]}}